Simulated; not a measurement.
{"formula": "BaMgF6", "space_group": "C2/m", "property": "Bader charges", "method": {"name": "r²SCAN, with Bader's analysis of the density", "program": "our DFT code", "known_error": "In our tests on over 100 crystals, our DFT code's and VASP's mean charges of an element differed by 0.01 e in the median, and by about 0.3 e at most, in perchlorates, where our DFT code's match a calculation with all the electrons."}, "notes": ["Sites are numbered by element in the order of the structure's list, and are given only where an element's atoms differ by 0.05 e or more.", "A Bader charge is not an oxidation state: in a salt it's usually smaller, and in an alloy it also counts how the atoms share the space.", "Our own script averages the atoms' charges, and gives any maximum of the density on a bond between two like atoms of a non-metal or metalloid to those atoms.", "The remaining notes are on the crystal's structure and ground state.", "Where the moments lie on non-metals, the gap in r²SCAN can be far narrower than a hybrid functional's.", "r²SCAN can choose the wrong magnetic order, or give one to a crystal that really has none."], "caution": "The crystal's structure or ground state is in some doubt; see the notes after the results.", "structure": {"cell": {"a": 6.707, "b": 8.022, "c": 4.368, "beta": 96.75}, "sites": [["Ba", "2a", 0, 0, 0], ["Mg", "2d", 0, 0.5, 0.5], ["F", "4i", 0.2215, 0, 0.5463], ["F", "8j", 0.0841, 0.3276, 0.8299]], "relaxed_in": "r²SCAN", "starting_structure": "a calculated one from the Alexandria database"}, "values": {"mean_charges_e": {"Ba": 1.77, "Mg": 1.79, "F": -0.59}, "charges_of_unlike_sites_e": {"F1": -0.83, "F2": -0.48}, "mean_basin_volumes_Å3": {"Ba": 23.2, "Mg": 4.5, "F": 14.8}}, "ground_state": {"method": "r²SCAN", "program": "our DFT code", "energy_above_hull_meV_per_atom": 87, "magnetic_order": "ferromagnetic", "kind_of_order_is_decided_in_this_method": false}, "notes_on_the_results": {"notes": ["The remaining notes are on the crystal's structure and ground state.", "The magnetic order is undecided, since the lowest states are too close to rank with confidence.", "The gap depends on the order: in r²SCAN and on the same k-points, another state, with opposed spins and no net moment, has a gap that is 0.15 eV wider."]}, "run_times": {"this_property": ["Our DFT code, r²SCAN single point with Bader charges (8 atoms, 336 k-points, spin-polarised): 12 s on 16 vCPUs (AMD EPYC)."]}}